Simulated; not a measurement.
{"formula": "V3B2", "space_group": "P4/mbm", "property": "dilute substitutional solute", "of": {"solute": "Si"}, "method": {"name": "r²SCAN supercell, relaxed in a fixed cell and corrected for its strain", "program": "dft", "known_error": "In pure non-magnetic metals, plain r²SCAN missed 22 measured heats of solution by 0.13 eV on average and up to 0.5, 32 changes of volume by 0.6 Å³ and up to 3.8, with transition metals' the worst, and 18 bindings with a vacancy by 0.07 eV and up to 0.2, and all three heats at saturation were 0.3 to 0.7 eV too high; no compound was checked."}, "notes": ["One atom of Si took the place of one of B or V in a supercell of 80 atoms that repeats every 10.1 Å, and the atoms were relaxed in the fixed cell. Each of three unlike sites was calculated.", "An element's sites are numbered in the order in which the structure lists them."], "structure": {"cell": {"a": 5.701, "c": 3.007}, "sites": [["V", "2a", 0, 0, 0], ["V", "4h", 0.1783, 0.6783, 0.5], ["B", "4g", 0.3892, 0.8892, 0]], "relaxed_in": "r²SCAN", "starting_structure": "a measured one from the Crystallography Open Database"}, "values": {"replaces": "B", "heat_of_solution_from_its_element_eV": -0.54, "chemical_potential_of_the_replaced_atom_for_that_heat_from_its_element_eV": -1.99, "heat_of_solution_at_saturation_eV": 1.38, "change_of_volume_Å3_per_solute_atom": 8.3}, "ground_state": {"method": "r²SCAN", "program": "dft", "energy_above_hull_meV_per_atom": 0, "magnetic_order": "none"}, "notes_on_the_results": {"notes": ["Its heat of solution on B is −0.54 eV, counted from Si (space group Fd-3m), so dissolving it gives off heat. That is for the growth of the host that favours the solute most, with a chemical potential, counted from the element at 0 K, of −1.99 eV for B, in equilibrium with elemental V. The heat would be 0.08 eV on V1 and 2.47 eV on V2, in the growth that favours each. So those differences needn't be site preferences. The Si prefers the site of B to that of V1 by 0.93 eV where the host is grown poorest in B, and the site of B to that of V1 by 0.16 eV where it is poorest in V. At saturation the heat on B is 1.38 eV, with chemical potentials, counted from the elements at 0 K, of −1.46 eV for Si and −1.53 eV for B, in equilibrium with solid VB from the Materials Project and solid V₅SiB₂ from the Materials Project. The higher the heat at saturation, the less dissolves.", "With the Si on B, relaxing moves the nearest atom, B, by 0.14 Å outwards. The Si ends 0.04 Å off the site, and as nearest neighbours has 1 B at 1.97 Å and 6 V at 2.32 to 2.36 Å. By the cell's stress and the host's bulk modulus, each atom of Si would swell the crystal by 8.3 Å³, or 85% of a mean atom's volume. For the fixed cell's strain, 0.05 eV has been taken off its energy there. For a large misfit, larger cells changed the heats by up to 0.2 eV in our three tests, and may change them by more. This state has no moments, and no run started with one on the solute.", "On V1 the Si would change the volume by −1.8 Å³, and has 4 B at 2.31 Å and 8 V at 2.60 Å. On V2 it would change the volume by −0.5 Å³, and has 6 B at 2.30 Å and 4 V at 2.56 Å.", "No site between the atoms was calculated. Each cell was relaxed again after the Si had been pushed 0.3 Å off its place, so that no symmetry could hold it. That gained no more than 0.02 eV. A lower form may still have been missed. Zero-point motion and the entropy of vibrations are left out."]}, "run_times": {"this_property": ["Choice of a supercell: 3 s on 16 vCPUs (AMD EPYC).", "r²SCAN single point, 3 runs (10 atoms, 1,536 k-points): 16 to 19 s each on 4 vCPUs (AMD EPYC), summing to 54 s.", "r²SCAN single point, 6 runs (80 atoms): from 37 s (3×3×3 k-mesh, spin-polarised) to 2.0 min (192 k-points) on 16 vCPUs (AMD EPYC), summing to 8.1 min.", "r²SCAN relaxation in a fixed cell, 9 runs (80 atoms, 3×3×3 k-mesh): from 18 s (4 steps) to 88 s (5 steps) on 16 vCPUs (AMD EPYC), summing to 8.0 min.", "Together these used 4.4 vCPU-hours.", "Its runs, timed or not, include those on the perfect crystal, but not any shared ones behind its elements' energies and its competing phases."]}}